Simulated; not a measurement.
{"formula": "C12H10Br2N2Zn", "space_group": "P-1", "property": "band gap under pressure", "method": {"name": "r²SCAN+rVV10, from cells of slightly less and more volume with the shape and atoms relaxed, at 0 K", "program": "dft", "known_error": "In our tests of r²SCAN on nine mostly stiff crystals without moments, the gap's dE/d ln V was on average 1.0 eV from the measured one and its dE/dP 7 meV per GPa, though a soft crystal's error per GPa can be many times that."}, "notes": ["Its molecules, chains or layers are only weakly bound to one another, so the modulus, and any slope per GPa, is rough.", "The remaining notes are on the crystal's structure and ground state.", "The gap in r²SCAN+rVV10 is typically 20 to 30% too narrow, by our tests."], "caution": "Some of these results are doubtful; see the notes after them.", "structure": {"cell": {"a": 5.43, "b": 7.721, "c": 15.386, "alpha": 77.87, "beta": 88.29, "gamma": 89.58}, "sites": [["N", "2i", 0.1217, 0.3263, 0.3227], ["N", "2i", 0.1316, 0.6632, 0.153], ["H", "2i", 0.0046, 0.219, 0.747], ["H", "2i", 0.0377, 0.4726, 0.6252], ["H", "2i", 0.0317, 0.1035, 0.6266], ["H", "2i", 0.0609, 0.2693, 0.0564], ["H", "2i", 0.262, 0.1075, 0.2805], ["H", "2i", 0.2494, 0.565, 0.0439], ["H", "2i", 0.3228, 0.0461, 0.836], ["H", "2i", 0.3487, 0.6606, 0.5329], ["H", "2i", 0.3533, 0.163, 0.5142], ["H", "2i", 0.4012, 0.0702, 0.0808], ["Zn", "2i", 0.3486, 0.5048, 0.2425], ["C", "2i", 0.0253, 0.2275, 0.8157], ["C", "2i", 0.0461, 0.6127, 0.6252], ["C", "2i", 0.0436, 0.9635, 0.6263], ["C", "2i", 0.0573, 0.2561, 0.9877], ["C", "2i", 0.1218, 0.1527, 0.3223], ["C", "2i", 0.1164, 0.6511, 0.0676], ["C", "2i", 0.2038, 0.131, 0.8664], ["C", "2i", 0.2206, 0.7193, 0.5736], ["C", "2i", 0.2232, 0.9008, 0.5734], ["C", "2i", 0.226, 0.1456, 0.955], ["C", "2i", 0.3972, 0.0237, 0.52], ["C", "2i", 0.4111, 0.0513, 0.0128], ["Br", "2i", 0.3821, 0.6543, 0.8344], ["Br", "2i", 0.4579, 0.6983, 0.3381]], "relaxed_in": "r²SCAN+rVV10", "starting_structure": "a measured one from the Crystallography Open Database"}, "values": {"gap_slope_with_pressure_meV_per_GPa": -78.9, "gap_slope_with_log_volume_eV": 1.02, "least_direct_gap_slope_with_log_volume_eV": 0.92, "hydrostatic_bulk_modulus_GPa": 12.9}, "ground_state": {"method": "r²SCAN+rVV10", "program": "dft", "energy_above_hull_meV_per_atom": 197, "band_gap_eV": 2.58, "magnetic_order": "none"}, "notes_on_the_results": {"notes": ["With 2% less and more volume (steps of 0.02 in ln V), and the shape and atoms relaxed, the pressure changes by +0.28 and −0.23 GPa, which is a bulk modulus of 12.9 GPa. Each 1% of volume changes a by 0.33%, b by 0.35% and c by 0.33%, and the angles too.", "The r²SCAN+rVV10 gap changes by −22 meV when squeezed and by +19 meV when stretched, so dE/d ln V is 1.02 eV and dE/dP is −78.9 meV per GPa.", "The least direct gap changes by −20 meV when squeezed and by +17 meV when stretched, so its dE/d ln V is 0.92 eV and its dE/dP is −71.2 meV per GPa.", "A slope of under 1 eV in the volume is within the method's error, so even its sign is unsure."]}, "run_times": {"this_property": ["r²SCAN+rVV10 relaxation in a fixed cell, 11 runs (54 atoms, 64 k-points): from 36 s (5 steps) to 3.0 min (9 steps) on 16 vCPUs, summing to 17 min.", "r²SCAN+rVV10 single point with band energies, 3 runs (54 atoms, 18 k-points, bands at 35 k-points): 14 to 30 s each on 16 vCPUs, summing to 69 s.", "Together these used 5.0 vCPU-hours."]}}